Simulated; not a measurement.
{"subject": "a clean grain boundary", "material": "ZrO2 (monoclinic)", "boundary": "(210) twin boundary", "method": "Plane-wave PAW DFT in our DFT code, at 0 K, without vibrations or spin–orbit coupling. The cell is a periodic bicrystal of 168 atoms, with two equivalent boundaries about 16 Å apart. r²SCAN relaxed its atoms (to 0.01 eV/Å, from a shaken start in place of the program's test for saddles) and its third vector, with the other two held at r²SCAN's bulk lattice. The boundary's energy is the bicrystal's excess over the perfect crystal, on the same k-points in the plane. The work of separation is the energy to part one boundary into two faces in the same repeat, so it has no plastic work and no larger reconstruction. The faces are as the cut leaves them, and may keep part of the boundary. They may also be rough, or rebuild within that repeat as they relax. r²SCAN relaxed the faces on a coarser mesh, and their energy is on the bicrystal's. The values in HSE06 and PBEsol are single points on r²SCAN's structures, scaled evenly to each method's own bulk volume. The bicrystal's mesh has 7 k-points (5 in HSE06), a Gaussian smearing of 0.01 eV is extrapolated to none, and the smooth cutoff's middle is 540 eV in r²SCAN, 510 eV in HSE06 and 510 eV in PBEsol. The search for lower electronic states was on for these energies.", "search": "Potentials only proposed the structures. 5,416 trials, many with annealing, varied the grains' slide and the boundary's number of atoms, in one coincidence cell alone, at the crystal's own composition. Most ran on the learned potential NEP89, and the learned potential PET-MAD ranked the best. The first two searches, which were independent, ended on the same energy. r²SCAN relaxed 3 candidates, and this is the lowest that ended soundly, or the simplest within 0.003 J/m² plus 0.7% of it. The cut is the weaker in r²SCAN of the two weakest that the potential found in 685 trials, in the boundary's own repeat and a larger one. It tried flat and wavy cuts, and others from annealing which side each atom goes to, on a fitted count of broken bonds.", "lab_check": "Too few measurements could be compared to pass or fail our energies of oxides' boundaries. The mean error of r²SCAN was 0.83 J/m² for 2 loosely measured polycrystals, MgO and Al₂O₃ (45% of their size). Two or three ordered boundaries stood for each.", "our_tests": "These are of samples from all our crystals. Of 62 boundaries searched again, about three times as long and from other seeds, 4 fell by 3 to 5% in energy and no other by over 1%. In 30, grains 1.7 times as thick changed the energy by 1.3% on average (at most 6.5%), and the excess volume by 0.03 Å (10% of its mean). Relaxing 13 again, with no symmetry and the program's own tolerances and test for saddles, left 12 within 0.5%, while one grain of the other transformed. On six, VASP's r²SCAN was within 3% of our DFT code's in the work of separation, and in the energy within 4%, or 0.003 J/m² for a twin of 0.02.", "doubts": ["Its work of separation is an upper bound, as a larger repeat or a further search may find a weaker cut."], "geometry": {"relation": "The upper grain is the lower one turned by 180° about the boundary's normal.", "disorientation_deg": 128, "lower_grain's_directions": {"x": "[001]"}, "r²SCAN_lattice_constants_A": [5.153, 5.225, 5.33], "r²SCAN_beta_deg": 99.4, "space_group": "P2₁/c", "in_series": ["twins by 180° about the boundary's normal"]}, "boundary_energy_J_m2": {"r²SCAN": 1.668, "HSE06": 1.692, "PBEsol": 1.603}, "work_of_separation_J_m2": {"r²SCAN": 1.88, "HSE06": 1.59, "PBEsol": 1.73}, "agreement": "The methods agree on the sign of the boundary's energy, and span 5% of r²SCAN's value. The methods agree on the sign of the work of separation, and span 15% of r²SCAN's value.", "r²SCAN_plain_faces": {"about": "r²SCAN relaxed the perfect crystal's slab, 14 Å thick or more and in its smallest repeat, at the flat cut on this plane that the potential found weakest. Where the grains' planes differ, it's the mean of their two slabs. Those faces may be polar, and then lie far above the reconstructed ones that a real crystal would have. The work to those faces is the work of that cleaving less the boundary's energy.", "work_of_cleaving_the_perfect_crystal_J_m2": 3.53, "work_of_separation_to_those_faces_J_m2": 1.87}, "r²SCAN_form": {"about": "A bond joins unlike atoms within 2.83 Å, so any between like atoms go uncounted. An atom is disturbed if its nearest shells, of twelve or more atoms, lie, as a root mean square, over a tenth of the shortest bond from their places in either grain. A hole's radius is the distance from its middle to the nearest nucleus. Counts are for one boundary.", "excess_volume_A3_per_A2": 0.16, "repeat_in_coincidence_cells": 1, "repeat's_area_A2": 61.9, "the_boundary's_plane_is": "no mirror or glide plane", "disturbed_atoms_per_nm2": 50.0, "net_bonds_missing_per_nm2": 3.2, "bonds_cut_in_separation_per_nm2": 24.2, "shortest_distances_A": {"bicrystal": {"O–O": 2.44, "O–Zr": 1.95, "Zr–Zr": 2.94}, "bulk": {"O–O": 2.55, "O–Zr": 2.05, "Zr–Zr": 3.35}}, "roomiest_hole's_radius_A": {"bicrystal": 2.17, "bulk": 2.04}}, "r²SCAN_sites": {"about": "The 12 most disturbed of the boundary's unlike sites, and then the bulk's. The bulk's charges and moments are each element's mean.", "columns": ["element", "height_over_the_boundary_A", "in_each_repeat", "bonds", "shortest_bond_A", "mean_bond_A", "voronoi_volume_A3", "bader_charge_e"], "rows": [["Zr", 0.54, 1, 6, 1.95, 2.08, 9.2, 2.58], ["O", 0.18, 1, 3, 2.05, 2.12, 12.9, -1.32], ["O", 0.0, 1, 3, 1.99, 2.16, 14.9, -1.31], ["O", 0.18, 1, 4, 2.12, 2.28, 13.2, -1.33], ["O", 0.76, 1, 4, 2.08, 2.27, 13.2, -1.36], ["Zr", -1.04, 1, 7, 2.08, 2.18, 9.6, 2.64], ["O", -0.07, 1, 4, 2.16, 2.23, 13.0, -1.37], ["O", 0.72, 1, 4, 2.18, 2.21, 12.4, -1.36], ["O", 0.55, 1, 3, 1.97, 2.19, 13.3, -1.25], ["Zr", 0.96, 1, 6, 1.99, 2.1, 10.2, 2.57], ["O", 0.85, 1, 3, 1.99, 2.11, 13.8, -1.3], ["Zr", -0.89, 1, 7, 1.98, 2.2, 9.8, 2.6], ["Zr", "bulk", null, 7, 2.05, 2.16, 9.4, 2.69], ["O", "bulk", null, 4, 2.15, 2.21, 12.5, -1.34], ["O", "bulk", null, 3, 2.05, 2.09, 13.5, -1.34]]}, "band_edges_eV": {"about": "The bicrystal's levels are of its sampled k-points alone, which can miss their extremes by tenths of an eV, and a level within about 0.05 eV of an edge can't be told from it. The grains' edges are the perfect crystal's, aligned by the potentials at the atoms in their middles, and where the grains differ, the edge nearer to midgap is taken, and their offset alone narrows the cell's gap. A level beyond its edge, or a gap wider than the crystal's, comes from that sampling or the thin grains, and means only that no level was found in the gap there.", "r²SCAN": {"gap": 3.93, "the_perfect_crystal's_gap": 4.15, "highest_filled_level_over_the_valence_edge": -0.03, "lowest_empty_level_over_the_conduction_edge": -0.01, "upper_grain's_edges_over_the_lower's": -0.24}, "HSE06": {"gap": 5.01, "the_perfect_crystal's_gap": 5.27, "highest_filled_level_over_the_valence_edge": -0.03, "lowest_empty_level_over_the_conduction_edge": -0.03, "upper_grain's_edges_over_the_lower's": -0.27}, "PBEsol": {"gap": 3.45, "the_perfect_crystal's_gap": 3.59, "highest_filled_level_over_the_valence_edge": -0.04, "lowest_empty_level_over_the_conduction_edge": 0.05, "upper_grain's_edges_over_the_lower's": -0.23}}, "r²SCAN_other_forms": [{"repeat_in_coincidence_cells": 1, "boundary_energy_J_m2": 1.677, "excess_volume_A3_per_A2": 0.32}, {"repeat_in_coincidence_cells": 1, "boundary_energy_J_m2": 1.685, "excess_volume_A3_per_A2": 0.12}], "r²SCAN_structure": {"about": "The relaxed bicrystal, in Cartesian Å. One boundary lies at z = 16.16, and the other at about -2.", "cell": [[5.33, 0.0, 0.0], [-0.842, 11.621, 0.0], [0.67, -3.565, 32.31]], "atoms": ["O 2.34 9.95 0.03", "O 1.37 7.37 0.14", "O 0.84 3.82 0.19", "O 3.38 3.69 0.33", "Zr 2.15 5.37 0.36", "O -0.46 9.17 0.42", "Zr 3.97 10.99 0.55", "O 3.47 1.22 0.74", "O 0.77 1.21 0.75", "O 3.96 6.51 0.94", "Zr 1.37 9.15 1.53", "Zr 4.83 2.81 1.56", "O 0.11 10.73 2.30", "O 2.09 5.44 2.36", "O 2.77 10.69 2.42", "Zr 2.22 0.83 2.52", "O 4.79 4.52 2.75", "O 1.31 2.67 2.81", "O 2.60 8.16 3.01", "Zr 3.97 6.37 3.02", "O -0.07 8.06 3.08", "O 3.97 1.86 3.19", "Zr 4.04 9.71 3.81", "Zr 1.27 4.38 3.95", "O 2.19 0.62 4.57", "O 0.06 6.03 4.70", "O 2.73 5.96 4.73", "Zr 1.36 7.76 4.77", "O 4.86 -0.18 4.95", "O 0.48 9.59 5.05", "Zr 3.97 1.65 5.23", "O 2.58 3.45 5.37", "O -0.09 3.37 5.40", "O 3.15 8.78 5.43", "Zr 4.01 4.99 6.16", "Zr 1.30 -0.30 6.18", "O 1.34 7.56 6.83", "O 0.07 1.32 6.96", "O 2.73 1.25 6.98", "Zr 1.36 3.04 7.12", "O 4.01 6.74 7.25", "O 0.48 4.88 7.36", "Zr 3.13 8.59 7.49", "O 1.76 10.37 7.63", "O 4.42 10.30 7.65", "O 3.15 4.06 7.78", "Zr 4.03 0.30 8.43", "Zr 0.48 6.63 8.45", "O 1.34 2.84 9.18", "O 4.57 8.25 9.21", "O 1.91 8.18 9.24", "Zr 0.52 9.97 9.38", "O 4.00 2.03 9.56", "O 0.47 0.18 9.66", "Zr 3.13 3.86 9.84", "O 1.76 5.66 9.88", "O 4.43 5.59 9.91", "O 3.14 -0.62 10.04", "Zr 3.22 7.24 10.66", "Zr 0.45 1.91 10.80", "O 0.52 9.76 11.42", "O 4.55 3.56 11.53", "Zr 0.52 5.25 11.59", "O 1.89 3.46 11.60", "O 3.17 8.95 11.80", "O -0.30 7.11 11.86", "Zr 3.11 -0.83 12.09", "O 1.72 0.93 12.19", "O 2.40 6.19 12.25", "O 4.38 0.89 12.31", "Zr -0.35 8.81 13.05", "Zr 3.12 2.47 13.08", "O 0.52 5.11 13.67", "O 4.56 -1.21 13.86", "O 1.86 -1.22 13.87", "Zr 0.52 0.63 14.07", "O 4.95 2.46 14.19", "Zr 2.33 6.26 14.25", "O 1.11 7.93 14.28", "O 3.65 7.80 14.42", "O 3.12 4.25 14.47", "O 2.15 1.67 14.58", "Zr 2.40 9.32 15.11", "Zr 5.15 4.18 15.27", "O 1.27 5.75 16.09", "O 5.37 0.25 16.16", "O 2.78 -0.60 16.33", "O 4.04 5.66 16.34", "Zr 2.59 4.16 16.70", "O 3.72 2.54 16.71", "O 1.30 8.58 16.88", "O 3.99 8.79 16.91", "O 0.79 3.35 17.01", "Zr 0.88 -1.28 17.11", "Zr -0.09 6.96 17.50", "Zr 3.63 0.78 17.59", "O 4.77 -0.81 18.57", "O 2.65 4.46 18.62", "Zr 2.61 8.96 18.63", "O 2.09 -0.86 18.73", "O 0.01 5.33 18.82", "O 3.55 7.14 18.85", "O 2.24 1.68 19.15", "Zr 0.80 3.47 19.17", "O 4.90 1.76 19.23", "O 0.85 7.94 19.26", "Zr 0.80 0.15 20.05", "Zr 3.57 5.49 20.11", "O 2.67 9.17 20.70", "O 4.74 3.82 20.81", "O 2.06 3.86 20.91", "Zr 3.44 2.09 20.92", "O 0.82 -1.60 21.14", "O 4.34 0.26 21.26", "Zr 0.86 8.19 21.32", "O 2.26 6.40 21.50", "O 4.93 6.47 21.53", "O 1.68 1.08 21.62", "Zr 0.83 4.84 22.33", "Zr 4.36 -1.49 22.35", "O 3.47 2.29 23.00", "O 4.75 8.52 23.11", "O 2.08 8.59 23.11", "Zr 3.47 6.81 23.25", "O 0.81 3.09 23.43", "O 4.35 4.96 23.49", "Zr 1.69 1.25 23.67", "O 3.08 -0.54 23.81", "O 0.41 -0.46 23.81", "O 1.69 5.76 23.92", "Zr 1.64 -2.08 24.57", "Zr 4.33 3.22 24.59", "O 3.47 6.98 25.30", "O 0.23 1.59 25.39", "O 2.90 1.66 25.42", "Zr 4.29 -0.13 25.60", "O 0.82 7.79 25.66", "O 5.18 -1.96 25.78", "Zr 1.72 5.97 26.00", "O 3.10 4.20 26.01", "O 0.42 4.24 26.11", "O 2.49 -1.12 26.23", "Zr 1.58 2.56 26.81", "Zr 4.36 7.90 26.87", "O 4.31 0.12 27.66", "O 0.26 6.30 27.69", "Zr 4.35 4.59 27.75", "O 2.92 6.38 27.77", "O 1.61 0.91 28.08", "O 5.14 2.72 28.10", "O 3.91 -2.70 28.19", "Zr 2.55 -0.90 28.29", "O 2.51 3.60 28.30", "O 1.23 -2.75 28.35", "Zr 1.53 7.28 29.33", "Zr 5.25 1.10 29.42", "Zr 5.12 -2.29 29.81", "O 4.36 4.71 29.91", "O 1.17 -0.74 30.01", "O 3.86 -0.52 30.04", "O 1.44 5.52 30.22", "Zr 2.57 3.90 30.22", "O 1.11 2.40 30.58", "O 3.22 -2.97 30.59", "O 5.12 7.81 30.76", "O 3.89 2.30 30.83", "Zr 5.34 3.87 31.65", "Zr 2.76 -1.27 31.81"]}, "run_times": ["search for the boundary's low forms, on the learned potential NEP89 (in LAMMPS) and the learned potential PET-MAD, 4 runs: 1,744 to 2,407 s each on 16 vCPUs (AMD EPYC, Intel Xeon).", "r²SCAN relaxation of the bulk, in our DFT code (12 atoms): 24 s on 16 vCPUs (AMD EPYC).", "r²SCAN relaxation of one form of the boundary, with single points of it and of the perfect crystal, in our DFT code, 3 runs (168 atoms): 136 to 510 s each on 16 vCPUs (AMD EPYC, Intel Xeon).", "r²SCAN single points of the bicrystal and the perfect crystal, in our DFT code, 3 runs (168 atoms): 20 to 25 s each on one H100.", "search for the weakest cut, on the learned potential PET-MAD, 2 runs (168 to 336 atoms): 542 to 641 s each on 16 vCPUs (AMD EPYC, Intel Xeon).", "r²SCAN relaxation and single point of the cleaved cell, in our DFT code, 5 runs (84 to 336 atoms): 19 to 59 s each on one H100.", "search for the weakest cut, by annealing on broken bonds and then on the learned potential PET-MAD, 2 runs (168 to 336 atoms): 930 to 1,273 s each on 16 vCPUs (AMD EPYC).", "r²SCAN single point of the bicrystal, on the k-points of its wider cleaved cell, in our DFT code (168 atoms): 21 s on one H100.", "HSE06 relaxation of the bulk, in our DFT code (12 atoms): 101 s on 16 vCPUs (AMD EPYC).", "HSE06 single points of the bicrystal and the perfect crystal, in our DFT code (168 atoms): 88 s on one H100.", "HSE06 single point of the cleaved cell, in our DFT code (168 atoms): 100 s on one H100.", "PBEsol relaxation of the bulk, in our DFT code (12 atoms): 20 s on 16 vCPUs (AMD EPYC).", "PBEsol single points of the bicrystal and the perfect crystal, in our DFT code (168 atoms): 18 s on one H100.", "PBEsol single point of the cleaved cell, in our DFT code (168 atoms): 19 s on one H100.", "search for the perfect crystal's weakest flat cut, on the learned potential PET-MAD (84 atoms): 181 s on 8 vCPUs (Intel Xeon)."]}